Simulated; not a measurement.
{"formula": "K2EuSiSe5", "space_group": "P2_1/c", "property": "relaxed structure and ground state", "method": {"name": "PBE", "program": "dft", "in_general": "The crystal is relaxed with density functional theory in a plane-wave PAW code, using PBE, a GGA functional, with spin. DFT starts from a learned potential's guess (PET-MAD or PET-OMat) where that lies near the starting structure, and from the starting structure too where the guess goes far. A few collinear magnetic orders are tried wherever a moment survives, and the relaxation keeps the starting symmetry unless such an order lowers it. All this is at 0 K, for perfectly ordered crystals, without zero-point energy, spin–orbit coupling, a Hubbard U or long-range dispersion forces."}, "caution": "Some of these results are doubtful; see the notes after them.", "structure": {"cell": {"a": 11.779, "b": 10.019, "c": 8.98, "beta": 90.76}, "sites": [["K", "4e", 0.0424, 0.2015, 0.0286], ["K", "4e", 0.2009, 0.5471, 0.8687], ["Eu", "4e", 0.4851, 0.2238, 0.1064], ["Si", "4e", 0.2546, 0.0205, 0.798], ["Se", "4e", 0.077, 0.5079, 0.1979], ["Se", "4e", 0.2536, 0.6358, 0.491], ["Se", "4e", 0.2881, 0.235, 0.8701], ["Se", "4e", 0.4028, 0.5308, 0.1405], ["Se", "4e", 0.4203, 0.5663, 0.6676]], "relaxed_in": "PBE", "starting_structure": "a measured one from the Crystallography Open Database", "before_relaxation": {"space_group": "P2_1/c", "cell": {"a": 11.669, "b": 9.844, "c": 8.917, "beta": 91.58}, "sites": [["K", "4e", 0.0602, 0.1973, 0.0443], ["K", "4e", 0.1959, 0.5581, 0.8718], ["Eu", "4e", 0.4838, 0.2337, 0.1029], ["Si", "4e", 0.2526, 0.0218, 0.7879], ["Se", "4e", 0.0742, 0.5159, 0.1947], ["Se", "4e", 0.2427, 0.622, 0.4944], ["Se", "4e", 0.2855, 0.2404, 0.8495], ["Se", "4e", 0.3977, 0.5405, 0.139], ["Se", "4e", 0.4063, 0.5638, 0.6556]]}}, "values": {"volume_Å3_per_atom": 29.43, "density_g_per_cm3": 4.09, "formation_energy_eV_per_atom": -1.101, "band_gap_eV": 0.22, "least_direct_gap_eV": 0.22, "magnetic_order": "antiferromagnetic", "net_spin_moment_μB_per_formula_unit": 0.0, "largest_atomic_spin_moment_μB": 6.79}, "measured": ["Measured at 171 K: a = 11.669 Å, b = 9.844 Å, c = 8.917 Å and β = 91.58° (Evenson and Dorhout, Inorganic Chemistry, 2001; COD 4319632). The relaxed volume is 3.5% larger. In the measured cell, the relaxed fractional coordinates put every atom within 0.26 Å of its measured place. One Se atom's nearest Se in the measured crystal lies at 2.43 Å, and in the relaxed one those two lie 2.60 Å apart. Either the calculation or the measurement may be at fault, since published coordinates are often much less sure than the cell."], "notes_on_the_results": {"notes": ["Relaxed K₂EuSiSe₅: space group P2_1/c, 36 atoms in the primitive cell, 29.43 Å³ per atom, 4.09 g/cm³", "Neighbours: K1 has 6 Se at 3.26 to 3.81 Å and 1 Si at 3.74 Å [2 more Se at 4.21 to 4.24 Å]. K2 has 7 Se at 3.18 to 3.57 Å. Eu has 9 Se at 3.06 to 3.58 Å. Si has 4 Se (2 at 2.28, 1 at 2.32 and 1 at 2.34 Å) [SiSe₄ tetrahedron, angles 101 to 115°]. Se1 has 1 Si at 2.28 Å and 6 K at 3.34 to 3.81 Å. Se2 has 1 Si at 2.34 Å, 1 Se at 2.60 Å (Si–Se–Se 105°), 1 Eu at 3.33 Å and 3 K (1 at 3.42, 1 at 3.55 and 1 at 3.57 Å). Se3 has 1 Si at 2.28 Å, 2 Eu at 3.13 and 3.36 Å and 2 K at 3.26 and 3.29 Å. Se4 has 1 Si at 2.32 Å, 1 Se at 2.86 Å (Si–Se–Se 96°), 3 Eu (1 at 3.24, 1 at 3.25 and 1 at 3.58 Å) and 1 K at 3.39 Å. Se5 has 2 Se at 2.60 and 2.86 Å, 3 Eu (1 at 3.06, 1 at 3.12 and 1 at 3.14 Å) and 1 K at 3.18 Å. The shortest K–K distance is 3.93 Å.", "DFT ends in this structure both from the starting structure and from a learned potential's guess.", "Formation energy: −1.101 eV per atom, from bcc K (space group Im-3m), bcc Eu (space group Im-3m, antiferromagnetic in PBE), Si (space group Fd-3m) and trigonal Se (space group P3_121).", "Magnetism: undecided, since the lowest states are too close to rank with confidence. One has a net moment of 3.5 μB per formula unit, and the results here are for another, which is antiferromagnetic, with no net moment. Spins are opposed in all of the Eu–Eu pairs at 4.52 Å and in all at 4.89 Å. The spins form (001) layers 1.9 to 2.6 Å apart, two up and two down. The moments within atomic spheres, whose radii are about 0.4 of each atom's shortest bond and so grow with it, are Eu ±6.79 μB.", "This is the lowest state found from 13 collinear starts. On the structure relaxed from parallel spins, rougher runs with fewer k-points give the states these energies in meV per Eu, by the share of Eu–Eu pairs that are opposed: half at 4.52 Å, all at 4.89 Å, half at 5.64 Å and all at 11.78 Å, −0.6; all at 4.52 Å, all at 4.89 Å, none at 5.64 Å and all at 11.78 Å, −0.6; half at 4.52 Å, all at 4.89 Å, half at 5.64 Å and none at 11.78 Å, −0.6; this order (all at 4.52 Å, all at 4.89 Å, none at 5.64 Å and none at 11.78 Å), −0.6; parallel, 0. With the full k-points, and relaxed only where that promised a gain, this state lies 0.6 meV per Eu below parallel spins. Relaxing this order promised next to no gain, so its structure is the one to which the parallel start relaxed. In the rougher runs, an opposed order at −0.6 meV per Eu has a gap in PBE that is 0.05 eV wider than parallel spins'. The list leaves out further states, from −0.6 up.", "Band gap (PBE): 0.22 eV, direct, at a point near k = (0.27, 0, 0.25). The valence bands are as high at the zone-boundary point k = (0, 0, 0.5), to within 0.01 eV. But PBE puts europium's filled 4f states too high, so the real gap may be much wider. Here k is in the reciprocal axes of the conventional cell."], "on_the_method": {"caveats": ["The valence bands are as high at the zone-boundary point k = (0, 0, 0.5), to within 0.01 eV. But PBE puts europium's filled 4f states too high, so the real gap may be much wider."]}}, "run_times": {"this_calculation": ["The learned potential PET-OMat, first guess at the structure, which DFT may not use (36 atoms): 8 s on 4 vCPUs (Intel Xeon).", "PBE single point, 23 runs (spin-polarised): from 11 s (36 atoms, 12 k-points, light settings) to 3.8 min (36 atoms, 54 k-points) on 16 vCPUs, summing to 18 min.", "PBE relaxation, 2 runs (36 atoms, spin-polarised): 45 s (12 k-points, 9 steps) and 2.5 min (24 k-points, 8 steps) on 16 vCPUs.", "PBE single point with band energies, 3 runs (36 atoms, 54 k-points, spin-polarised): from 2.7 min (bands at 20 k-points) to 4.3 min (bands at 71 k-points) on 16 vCPUs (AMD EPYC), summing to 11 min.", "Together these used 8.5 vCPU-hours."]}}